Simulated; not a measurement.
{"formula": "NaCmNb4O12", "space_group": "I4/mmm", "property": "electric field gradients and quadrupole couplings", "method": {"name": "r²SCAN", "program": "dft", "known_error": "In our tests on 74 crystals, none a known magnet or with a U, 83 quadrupole couplings lay typically 10% from the measured ones, but small ones can be far off, and in four salts with nearly degenerate d orbitals Fe's Mössbauer splittings were mostly 1.6 to 3 times too large."}, "notes": ["The gradients are for atoms at rest. Vzz is the tensor's principal value of largest size. A coupling is the size of eQVzz/h, for the isotope's tabulated quadrupole moment Q (Stone, IAEA, INDC(NDS)-0833, 2021). A site's number counts its element's sites in the structure's order.", "Spin–orbit coupling is left out, which can move the gradients at and beside Cm. In our tests it moved some heavy elements' by next to nothing, and Bi's in Bi₂Se₃ by over half.", "The gradients are those of the magnetic state, whose order, uneven filling of the orbitals or slight distortion can give a site a gradient or an asymmetry that the structure's symmetry forbids. Where it makes a site's atoms differ, the largest is given. An NQR line leaves out the hyperfine field of that order, which would split it.", "The remaining notes are on the crystal's structure and ground state.", "Nearly all the compounds of Cm from which the hull is built are copies of like elements' compounds, so a missing competing phase is likelier than usual.", "The gap in r²SCAN is typically 20 to 30% too narrow, by our tests.", "r²SCAN can choose the wrong magnetic order, or give one to a crystal that really has none."], "values": {"sites": {"Na": {"Vzz_1e21_V_per_m2": 0.05, "asymmetry": 0.0, "Vzz_axis": "along c", "isotope": "23Na", "quadrupole_coupling_size_MHz": 0.126, "highest_NQR_line_MHz": 0.063}, "Cm": {"Vzz_1e21_V_per_m2": null}, "Nb": {"Vzz_1e21_V_per_m2": 3.5, "asymmetry": 0.45, "isotope": "93Nb", "quadrupole_coupling_size_MHz": 27.1, "highest_NQR_line_MHz": 4.44}, "O1": {"Vzz_1e21_V_per_m2": -3.4, "asymmetry": 0.28, "isotope": "17O", "quadrupole_coupling_size_MHz": 2.1, "highest_NQR_line_MHz": 0.622}, "O2": {"Vzz_1e21_V_per_m2": -0.188, "asymmetry": 0.0, "isotope": "17O", "quadrupole_coupling_size_MHz": 0.116, "highest_NQR_line_MHz": 0.035}, "O3": {"Vzz_1e21_V_per_m2": -2.37, "asymmetry": 0.58, "isotope": "17O", "quadrupole_coupling_size_MHz": 1.47, "highest_NQR_line_MHz": 0.416}}}, "structure": {"cell": {"a": 5.536, "c": 15.813}, "sites": [["Na", "2a", 0, 0, 0], ["Cm", "2b", 0, 0, 0.5], ["Nb", "8g", 0, 0.5, 0.1289], ["O", "4c", 0, 0.5, 0], ["O", "4d", 0, 0.5, 0.25], ["O", "16m", 0.2432, 0.2432, 0.3864]], "relaxed_in": "r²SCAN", "starting_structure": "a guess, made by putting other elements into another crystal's structure, with its cell estimated from like compounds, by learned potentials and a fit to DFT's volumes"}, "ground_state": {"method": "r²SCAN", "program": "dft", "energy_above_hull_meV_per_atom": 62, "magnetic_order": "antiferromagnetic"}, "notes_on_the_results": {"notes": ["In 10²¹ V/m², Vzz comes out as −5.98 (asymmetry 0.00) at Cm. That isn't given as a value, since the f shell may be partly filled, and this calculation can't be relied on for which of its orbitals are filled."]}, "run_times": {"this_property": ["r²SCAN single point with electric field gradients (36 atoms, 128 k-points, spin-polarised): 93 s on 16 vCPUs (Intel Xeon)."]}}